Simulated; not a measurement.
{"material": "amorphous Al₄₂Ba₃₄B₂₄ oxynitride with 11% N", "nominal_atomic_percent": {"Al": 18.58, "B": 10.62, "Ba": 15.04, "N": 6.13, "O": 49.63}, "how_its_cells_were_made": "The learned potential PET-MAD-S 1.6 cooled 6 melts of about 100 atoms (starting temperature 3700 to 4400 K) at 100 to 120 K/ps, with its pressure corrected to DFT's, to 45% of their starting temperature, and then to 300 K in a few ps. VASP, in r²SCAN+rVV10 without spin, then relaxed each glass's atoms and volume at 0 K. Springs kept the hot anions from pairing. So fast a quench leaves more disorder than a real glass has, and the composition may really crystallise or unmix.", "caution": "Some of these results are doubtful; see the notes after them.", "cell": "Number 5 of 6. One cell's values scatter about the glass's.", "atoms_in_the_cell": {"Al": 18, "B": 10, "Ba": 15, "N": 6, "O": 48}, "structure": {"method": "A learned potential's quench, last relaxed in r²SCAN+rVV10 by our DFT code.", "cubic_cell_side_angstrom": 11.335, "positions_angstrom": {"Al": [[0.51, 11.17, 5.94], [7.12, 1.71, 0.79], [8.94, 10.81, 10.94], [4.37, 2.37, 10.5], [4.76, 4.58, 4.85], [4.13, 2.7, 2.57], [4.03, 3.91, 7.89], [6.69, 6.8, 3.85], [1.85, 4.18, 3.8], [7.03, 4.01, 2.68], [6.31, 0.66, 3.54], [1.98, 0.67, 10.94], [6.13, 2.15, 6.61], [6.38, 9.26, 2.42], [6.01, 9.45, 10.77], [1.72, 1.91, 8.29], [4.12, 0.04, 8.6], [4.55, 0.13, 1.11]], "B": [[8.71, 3.9, 1.33], [5.49, 4.94, 9.18], [2.31, 2.7, 0.8], [10.11, 9.22, 7.57], [0.03, 7.66, 9.34], [2.54, 9.45, 6.7], [1.85, 6.22, 1.91], [9.91, 5.24, 7.86], [11.17, 0.25, 9.58], [9.35, 9.31, 1.9]], "Ba": [[0.93, 8.98, 0.98], [0.56, 4.8, 10.66], [5.01, 5.75, 0.85], [1.2, 5.77, 6.73], [8.28, 3.44, 9.6], [7.42, 6.73, 7.13], [10.54, 1.56, 2.36], [3.49, 0.9, 5.26], [3.49, 7.89, 9.27], [10.19, 2.73, 6.12], [8.33, 6.99, 11.01], [8.88, 9.83, 4.77], [3.44, 7.74, 4.3], [7.53, 11.13, 8.21], [10.03, 6.05, 3.6]], "N": [[5.37, 3.76, 3.33], [3.09, 1.28, 9.55], [1.17, 2.1, 0.52], [5.09, 3.56, 9.37], [3.62, 3.07, 0.78], [7.36, 3.54, 0.89]], "O": [[1.65, 4.87, 2.16], [2.93, 11.03, 0.71], [0.34, 4.19, 4.63], [2.34, 3.55, 7.93], [4.9, 3.5, 6.35], [7.69, 2.35, 7.32], [6.59, 5.53, 9.64], [9.2, 5.85, 8.85], [3.09, 10.28, 7.66], [1.44, 7.13, 2.86], [9.73, 5.53, 6.52], [6.33, 10.27, 3.83], [5.12, 0.95, 7.48], [5.58, 7.78, 2.85], [5.14, 10.27, 9.49], [4.58, 5.6, 8.26], [0.16, 1.48, 9.05], [6.29, 1.38, 5.08], [3.06, 5.11, 4.76], [2.41, 6.62, 0.71], [11.0, 8.38, 8.2], [9.91, 11.06, 9.49], [1.12, 6.83, 9.15], [9.69, 4.49, 0.62], [2.65, 2.64, 3.53], [5.59, 7.8, 10.84], [8.78, 8.99, 7.4], [8.88, 3.66, 2.76], [1.89, 10.04, 5.59], [5.65, 6.08, 5.08], [2.74, 8.11, 6.73], [9.8, 10.36, 1.08], [0.76, 10.89, 10.34], [4.7, 0.96, 2.69], [10.25, 8.68, 2.68], [5.6, 10.08, 1.08], [1.35, 1.2, 6.71], [10.92, 0.46, 4.6], [8.27, 1.08, 10.99], [5.49, 1.28, 0.08], [7.51, 1.05, 2.36], [10.77, 7.77, 10.56], [10.78, 4.22, 8.21], [8.03, 8.95, 1.9], [10.64, 10.3, 6.85], [7.32, 5.75, 2.62], [8.01, 7.5, 4.7], [7.71, 9.68, 10.45]]}}, "density": {"method": "The volume that VASP's r²SCAN+rVV10 gave after the learned potential's quench.", "known_error": "It was 4% from the measured density (root mean square) in 45 oxide glasses and dense films.", "g_per_cm3": 4.0}, "thermal_conductivity": {"method": "Calculated by the harmonic theory of Allen and Feldman, in r²SCAN+rVV10 without spin, by our plane-wave PAW DFT code. That relaxed the cell's atoms again at its volume, to 0.003 eV/Å, and found its force constants by perturbation theory, at 500 eV and Γ. They were interpolated to 4×4×4 wavevectors, with the long-ranged forces of the Born charges. A mode's diffusivity sums its couplings to the others by the heat flux, and we gave that sum's delta function a Gaussian's standard deviation of 1.2 meV, which is four spacings of the lower half of the modes. The modes have Bose–Einstein statistics, and the structure is frozen at every temperature. Anharmonicity, the long free paths of sound waves, any electrons' heat and a film's interfaces are left out.", "known_error": "It usually reads low, and it failed its check on films. For about 55 bulk oxide glasses at room temperature, it gave a median 0.8 of the measured value, and 0.65 to 1.1 for eight in ten. About a quarter of those were measured as diffusivities, which we multiplied by our own heat capacities. For 19 oxide and nitride films the median was 0.8 too, but that range was 0.5 to 1.6, and it predicted the changes between one laboratory's films no better than assuming none. In–Zn and In–Ga–Zn oxides read 0.45 to 0.75, and no oxide of Hf or Zr could be checked. Other temperatures are nearly unchecked, and the cold values can be much lower still, as Si₃N₄'s was at 100 K.", "at_300_k_w_per_m_k": 0.523, "along_x_y_and_z_at_300_k_w_per_m_k": [0.492, 0.519, 0.557], "by_temperature_w_per_m_k": {"100 K": 0.307, "150 K": 0.398, "200 K": 0.456, "250 K": 0.495, "300 K": 0.523, "400 K": 0.558, "500 K": 0.58, "600 K": 0.593}}, "dielectric_response": {"method": "Perturbation theory in r²SCAN+rVV10 by our DFT code, on a shifted 2×2×2 mesh, with the ions' part from the harmonic modes at Γ. One soft mode can dominate that part in a cell.", "known_error": "These weren't themselves checked against measurements. In 356 oxide cells both constants were a median 2% above those of a method in VASP, whose static constant erred by about 25% against measured oxides. That one was 1.6 to 1.8 times too high for five of nine films with much La or Zr, and only 0.4 to 0.6 of the four highest measured constants, those of Nb₂O₅, SrTa₂O₆, LaLuO₃ and a bismuth borate.", "electronic_dielectric_constant": 2.97, "static_dielectric_constant": 10.0, "mean_born_charges_e": {"Al": 2.51, "B": 1.9, "Ba": 2.64, "N": -2.1, "O": -1.9}}, "notes_on_the_results": {"caution": ["In this cell, as last relaxed in r²SCAN+rVV10 by our DFT code, boron has only two neighbours within 2 Å at 1 of 10 sites. The learned potential's fast quench often leaves such atoms, which a real glass needn't have. In r²SCAN+rVV10, cells with them typically have a harmonic mode at 1,800 to 2,100 cm⁻¹, which cells without them lack."]}, "run_times": ["r²SCAN+rVV10 relaxation, perturbation theory with a field and Allen–Feldman sums in our DFT code (97 atoms): 463 s on 16 vCPUs (AMD EPYC)."]}